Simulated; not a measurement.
{"formula": "PbSnTe2", "space_group": "R-3m", "property": "vacancy", "of": {"defect": "Te vacancy", "charge": 0}, "method": {"name": "r²SCAN+rVV10 supercell, relaxed in a fixed cell", "program": "dft", "known_error": "In 25 pure metals the vacancy's energy was 0.3 eV from the measured one on average and up to 1.1 eV off, and five vacancies other than O's in compounds with a gap were 0.2 to 1.1 eV too low; no alloy or metallic compound was checked, and of magnetic compounds only two oxides, whose O vacancies were 0.3 and 0.9 eV too high."}, "notes": ["It is in a supercell of 64 atoms that repeats every 12.8 Å.", "In the compound the chemical potential of Te is at most its element's, and wherever it is lower, the vacancy costs less by as much.", "Only the neutral defect was calculated, though in a crystal with a gap a charged one may cost less.", "The values leave out spin–orbit coupling.", "The remaining notes are on the crystal's structure and ground state.", "Without spin–orbit coupling, the gap in r²SCAN+rVV10 of a compound of Pb, Bi or Po can be far wider than the real one, as it is in PbTe and Bi₂Te₃.", "With spin–orbit coupling a gap in r²SCAN+rVV10 is usually too narrow, so it needn't be nearer the real one than the gap without."], "caution": "Some of these results are doubtful; see the notes after them.", "values": {"formation_energy_with_its_atom_put_in_its_element_eV": 2.17, "element_as": "trigonal Te (space group P3_121)", "change_of_net_moment_muB": 0.0}, "structure": {"cell": {"a": 4.534, "c": 22.218}, "sites": [["Pb", "3a", 0, 0, 0], ["Sn", "3b", 0, 0, 0.5], ["Te", "6c", 0, 0, 0.2473]], "relaxed_in": "r²SCAN+rVV10", "starting_structure": "a calculated one from the Materials Project"}, "ground_state": {"method": "r²SCAN+rVV10", "program": "dft", "energy_above_hull_meV_per_atom": 5, "magnetic_order": "none"}, "notes_on_the_results": {"notes": ["With no atom moved, it would take 2.81 eV in a run without spin, and perhaps far less with spin.", "Relaxing moves the nearest atoms: 3 Sn by 0.12 Å outwards on average; 3 Pb by 0.48 Å inwards on average. The distances that shorten by 0.4 Å or more, to under 3.6 Å, are 3 Pb–Pb from 4.53 to 3.56 Å.", "The crystal's gap in r²SCAN+rVV10 is 0.52 eV, and the vacancy leaves no level deep in it, and no free electrons or holes. Its filled levels lie in the valence band or near it, so any electrons that it frees lie that low, which doesn't rule out a deep donor.", "The vacancy is set against the supercell relaxed without it, which lies 0.05 eV above the undistorted crystal. A learned potential (PET-OMat) gave DFT its first guess. It also pushed the atoms around this vacancy to look for other minima, and the lowest that it reached in that way led DFT to a higher form. From the undistorted crystal, DFT reached the same energy. Also relaxed: the same site from a pushed guess, 0.03 eV higher (its largest move is Sn's 0.62 Å and its shortest new contact is Pb–Sn at 3.52 Å)."]}, "run_times": {"this_property": ["The learned potential PET-OMat, relaxations of a supercell with a vacancy (63 atoms, 1 defect position): 46 s on 16 vCPUs (AMD EPYC).", "r²SCAN+rVV10 relaxation in a fixed cell, 4 runs (4 k-points): from 34 s (64 atoms, 6 steps) to 61 s (63 atoms, 9 steps) on 16 vCPUs (AMD EPYC), summing to 3.2 min.", "r²SCAN+rVV10 single point, 10 runs: from 16 s (63 atoms, 4 k-points) to 2.3 min (63 atoms, 3×3×3 k-mesh) on 16 vCPUs (AMD EPYC), summing to 9.0 min.", "r²SCAN+rVV10 single point, 2 runs (4 atoms): 6 s (64 k-points) and 13 s (432 k-points) on 4 vCPUs (AMD EPYC).", "Together these used 3.5 vCPU-hours.", "Its runs, timed or not, include those on the perfect crystal, but not any shared ones behind its element's energy."]}}